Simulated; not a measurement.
{"formula": "Cs2GeB4S9", "space_group": "C2", "property": "electric field gradients and quadrupole couplings", "method": {"name": "r²SCAN+rVV10", "program": "dft", "known_error": "In our tests on 74 crystals, 83 quadrupole couplings of various elements lay typically 10% from the measured ones, and within 25% four times in five, though small ones can be far off."}, "notes": ["The gradients are for atoms at rest. Vzz is the tensor's principal value of largest size. A coupling is the size of eQVzz/h, for the isotope's tabulated quadrupole moment Q (Stone, IAEA, INDC(NDS)-0833, 2021). A site's number counts its element's sites in the structure's order.", "The remaining notes are on the crystal's structure and ground state.", "The gap in r²SCAN+rVV10 is typically 20 to 30% too narrow, by our tests."], "caution": "Some of these results are doubtful; see the notes after them.", "values": {"sites": {"Cs1": {"Vzz_1e21_V_per_m2": -3.1, "asymmetry": 0.14, "isotope": "133Cs", "quadrupole_coupling_size_MHz": 0.257, "highest_NQR_line_MHz": 0.055}, "Cs2": {"Vzz_1e21_V_per_m2": -1.92, "asymmetry": 0.53, "isotope": "133Cs", "quadrupole_coupling_size_MHz": 0.159, "highest_NQR_line_MHz": 0.033}, "Ge": {"Vzz_1e21_V_per_m2": -3.08, "asymmetry": 0.64, "isotope": "73Ge", "quadrupole_coupling_size_MHz": 14.6, "highest_NQR_line_MHz": 2.35}, "B1": {"Vzz_1e21_V_per_m2": 2.34, "asymmetry": 0.21, "Vzz_axis": "at 89° to its shortest bond (to S)", "isotope": "11B", "quadrupole_coupling_size_MHz": 2.29, "highest_NQR_line_MHz": 1.16}, "B2": {"Vzz_1e21_V_per_m2": -0.47, "asymmetry": 0.46, "Vzz_axis": "towards a neighbouring S", "isotope": "11B", "quadrupole_coupling_size_MHz": 0.461, "highest_NQR_line_MHz": 0.239}, "S1": {"Vzz_1e21_V_per_m2": -14.1, "asymmetry": 0.65, "isotope": "33S", "quadrupole_coupling_size_MHz": 23.6, "highest_NQR_line_MHz": 12.6}, "S2": {"Vzz_1e21_V_per_m2": 10.5, "asymmetry": 0.7, "isotope": "33S", "quadrupole_coupling_size_MHz": 17.5, "highest_NQR_line_MHz": 9.45}, "S3": {"Vzz_1e21_V_per_m2": -16.2, "asymmetry": 0.91, "isotope": "33S", "quadrupole_coupling_size_MHz": 27.2, "highest_NQR_line_MHz": 15.4}, "S4": {"Vzz_1e21_V_per_m2": 13.3, "asymmetry": 0.8, "isotope": "33S", "quadrupole_coupling_size_MHz": 22.3, "highest_NQR_line_MHz": 12.3}, "S5": {"Vzz_1e21_V_per_m2": 10.3, "asymmetry": 0.96, "isotope": "33S", "quadrupole_coupling_size_MHz": 17.3, "highest_NQR_line_MHz": 9.9}}}, "structure": {"cell": {"a": 10.941, "b": 12.805, "c": 7.586, "beta": 131.87}, "sites": [["Cs", "2a", 0, 0, 0], ["Cs", "2b", 0, 0.2378, 0.5], ["Ge", "2a", 0, 0.5094, 0], ["B", "4c", 0.0948, 0.713, 0.8224], ["B", "4c", 0.1712, 0.8547, 0.5999], ["S", "2b", 0, 0.9459, 0.5], ["S", "4c", 0.1169, 0.7493, 0.3681], ["S", "4c", 0.153, 0.4286, 0.348], ["S", "4c", 0.1795, 0.5958, 0.0057], ["S", "4c", 0.2339, 0.2796, 0.1137]], "relaxed_in": "r²SCAN+rVV10", "starting_structure": "a guess, made by putting other elements into another crystal's structure, and relaxing or resizing it with learned potentials"}, "ground_state": {"method": "r²SCAN+rVV10", "program": "dft", "energy_above_hull_meV_per_atom": 0, "magnetic_order": "none"}, "notes_on_the_results": {"notes": ["By Löwdin's projections, B1's p orbital along the axis of Vzz holds 0.63 electrons, and the two across it 0.83 each on average; B2's p orbital along the axis of Vzz holds 0.80 electrons, and the two across it 0.76 each on average. These counts move charge from anions to cations, so they compare only between sites with like neighbours, and to about 0.03 electron. In our tests such counts followed large changes of a gradient, but not always those of about 10%.", "Where the asymmetry is near 1, Vzz's sign and axis say little."]}, "run_times": {"this_property": ["r²SCAN+rVV10 single point with electric field gradients (16 atoms, 5×5×5 k-mesh): 12 s on 16 vCPUs (AMD EPYC).", "r²SCAN+rVV10 single point (16 atoms, 5×5×5 k-mesh): 12 s on 16 vCPUs (AMD EPYC).", "Together these used 6.4 vCPU-minutes."]}}